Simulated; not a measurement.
{"formula": "Ra3Ge2B6O16", "space_group": "P-1", "property": "relaxed structure and formation energy", "method": {"name": "r²SCAN", "program": "dft", "known_error": "On oxides and halides in our tests, it missed measured formation enthalpies by 0.07 eV per atom and volumes by 1% on average."}, "notes": ["A learned potential took the relaxation's first steps, and DFT finished it. No distortion of lower symmetry was looked for, except any that an order of spins or orbitals brings, so the crystal may be unstable against one.", "The values with spin–orbit coupling rest on a further run, with no atom moved. All the others leave it out.", "The hull is built from a list of measured and predicted phases of these elements, in the same method. Most of those were relaxed by a learned potential and then loosely by DFT, which in a few left the potential's cell as it was.", "A label such as Ra1 counts that element's sites, in the structure's order.", "The formation energy is relative to bcc Ra, diamond Ge, α-rhombohedral B and O₂ molecules.", "Our list of phases has no other structure of this formula, so none was compared.", "Nearly all the compounds of Ra from which the hull is built are copies of like elements' compounds, so a missing competing phase is likelier than usual.", "Radium has no stable isotope, so this crystal is radioactive.", "The gap in r²SCAN is typically 20 to 30% too narrow, by our tests."], "values": {"formation_energy_eV_per_atom": -2.653, "energy_above_hull_meV_per_atom": 0, "cohesive_energy_eV_per_atom": 6.16, "band_gap_eV": 4.79, "gap_is_direct": false, "least_direct_gap_eV": 4.86, "density_g_per_cm3": 5.67, "volume_Å3_per_atom": 12.41, "magnetic_order": "none", "formation_energy_with_spin_orbit_eV_per_atom": -2.651, "band_gap_with_spin_orbit_eV": 4.78, "least_direct_gap_with_spin_orbit_eV": 4.84, "dimensions_of_bonding": 3, "is_polar": false, "nearest_neighbours_Å": {"B–O": 1.33, "Ge–O": 1.74, "Ra–O": 2.76}, "neighbours": {"Ra1": "8 O at 2.76 to 3.01 Å [2 more O at 3.34 Å]", "Ra2": "11 O at 2.77 to 3.31 Å [1 more O at 3.55 Å]", "Ge": "4 O (1 at 1.74, 2 at 1.75 and 1 at 1.76 Å) [GeO₄ tetrahedron, angles 102 to 115°]", "B1 and B3": "4 O at 1.44 to 1.51 Å", "B2": "3 O (1 at 1.33, 1 at 1.40 and 1 at 1.41 Å)", "O1, O4 and O8": "1 B at 1.49 to 1.51 Å, 1 Ge at 1.75 to 1.76 Å (B–O–Ge 120 to 142°) and 2 Ra at 2.98 to 3.17 Å", "O2": "1 B at 1.33 Å and 3 Ra (1 at 2.76, 1 at 2.77 and 1 at 2.84 Å)", "O3": "1 B at 1.47 Å, 1 Ge at 1.74 Å (B–O–Ge 126°) and 1 Ra at 2.89 Å", "O5": "2 B at 1.41 and 1.48 Å (121° apart) and 2 Ra at 2.95 and 3.31 Å", "O6": "2 B at 1.44 and 1.45 Å (132° apart) and 1 Ra at 2.88 Å", "O7": "2 B at 1.40 and 1.48 Å (128° apart) and 2 Ra at 2.82 and 2.94 Å"}, "shortest_distances_of_other_pairs_Å": {"Ra–B": 3.26, "Ge–Ge": 3.67, "Ra–Ge": 3.74}, "lowest_mixture_of_other_formulas": [{"formula": "RaB2O4", "space_group": "R-3c", "share_of_atoms": 0.562, "formation_energy_eV_per_atom": -2.853, "structure_is_by_analogy": true}, {"formula": "RaGe4O9", "space_group": "P321", "share_of_atoms": 0.259, "formation_energy_eV_per_atom": -2.081, "structure_is_by_analogy": true}, {"formula": "Ra2B10O17", "space_group": "P-1", "share_of_atoms": 0.179, "formation_energy_eV_per_atom": -2.749, "structure_is_by_analogy": true}], "energy_above_that_mixture_meV_per_atom": -18}, "structure": {"cell": {"a": 5.152, "b": 7.794, "c": 8.748, "alpha": 77.66, "beta": 77.56, "gamma": 87.91}, "sites": [["Ra", "1a", 0, 0, 0], ["Ra", "2i", 0.1233, 0.5747, 0.7344], ["Ge", "2i", 0.26, 0.1657, 0.561], ["B", "2i", 0.3206, 0.7646, 0.2912], ["B", "2i", 0.4685, 0.2997, 0.9777], ["B", "2i", 0.4752, 0.0944, 0.2508], ["O", "2i", 0.0387, 0.7284, 0.3826], ["O", "2i", 0.2071, 0.3237, 0.9958], ["O", "2i", 0.2768, 0.1796, 0.3576], ["O", "2i", 0.2868, 0.954, 0.6735], ["O", "2i", 0.3552, 0.6515, 0.172], ["O", "2i", 0.3736, 0.9456, 0.2069], ["O", "2i", 0.4108, 0.7752, 0.8956], ["O", "2i", 0.4941, 0.7028, 0.4081]], "relaxed_in": "r²SCAN", "before_relaxation": {"source": "a guess, made by putting other elements into another crystal's structure, with its cell estimated from like compounds, by learned potentials and a fit to DFT's volumes", "space_group": "P-1", "cell": {"a": 5.175, "b": 7.782, "c": 8.776, "alpha": 77.32, "beta": 77.37, "gamma": 88.39}, "sites": [["Ra", "1a", 0, 0, 0], ["Ra", "2i", 0.1198, 0.5745, 0.7371], ["Ge", "2i", 0.2627, 0.1651, 0.5608], ["B", "2i", 0.3192, 0.7654, 0.2915], ["B", "2i", 0.4652, 0.3026, 0.9777], ["B", "2i", 0.4739, 0.0957, 0.2506], ["O", "2i", 0.0328, 0.7295, 0.3766], ["O", "2i", 0.2026, 0.3275, 0.9987], ["O", "2i", 0.2717, 0.1769, 0.3584], ["O", "2i", 0.2892, 0.9514, 0.6734], ["O", "2i", 0.3621, 0.6497, 0.1739], ["O", "2i", 0.3751, 0.9466, 0.2059], ["O", "2i", 0.4133, 0.7704, 0.8958], ["O", "2i", 0.4825, 0.7054, 0.4135]]}}, "notes_on_the_results": {"notes": ["Through its 8 O, Ra1 shares faces with 2 Ra, edges with 2 B, and corners with 2 Ra, 2 Ge and 8 B. Through its 11 O, Ra2 shares a face with 1 Ra, edges with 3 Ra, 2 Ge and 5 B, and corners with 3 Ra, 2 Ge and 4 B. Through its 4 O, Ge shares edges with 2 Ra, and corners with 3 Ra and 4 B. Through its 4 O, B1 shares edges with 3 Ra, and corners with 1 Ra, 2 Ge and 2 B (B–O–B 121 to 132°). Through its 3 O, B2 shares an edge with 1 Ra, and corners with 5 Ra and 2 B (B–O–B 121 to 128°). Through its 4 O, B3 shares edges with 2 Ra, and corners with 2 Ra, 2 Ge and 2 B (B–O–B 128 to 132°).", "The relaxed crystal is itself among the listed phases, one built by analogy with a form of Ba₃Ge₂B₆O₁₆.", "No moments survive from a start with parallel spins.", "The band gap is indirect, from the zone-boundary point k = (0, 0, 0.5) to Γ. The least direct gap lies at Γ. Here k is in the reciprocal axes of the conventional cell."]}, "run_times": {"relaxation_and_ground_state": ["The learned potential PET-MAD, first guess at the structure, which DFT may not use (27 atoms): 12 s on 4 vCPUs (AMD EPYC).", "r²SCAN single point, 2 runs (27 atoms): 32 s (36 k-points, spin-polarised) and 32 s (128 k-points) on 16 vCPUs (Intel Xeon).", "r²SCAN single point (27 atoms, 24 k-points): 27 s on 4 vCPUs (Intel Xeon).", "r²SCAN relaxation (27 atoms, 36 k-points, 12 steps): 2.2 min on 16 vCPUs (Intel Xeon).", "r²SCAN single point with band energies, 2 runs (27 atoms, 36 k-points): 15 s (bands at 14 k-points) and 46 s (bands at 116 k-points) on 16 vCPUs (Intel Xeon).", "r²SCAN+SOC single point with band energies (27 atoms, 24 k-points, bands at 12 k-points): 2.1 min on 16 vCPUs (Intel Xeon).", "Together these used 1.8 vCPU-hours."]}}